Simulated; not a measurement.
{"formula": "La3Te5", "space_group": "P6_3/mcm", "property": "electric field gradients and quadrupole couplings", "method": {"name": "r²SCAN+rVV10", "program": "dft", "known_error": "In our tests on 74 crystals, 83 quadrupole couplings of various elements lay typically 10% from the measured ones, and within 25% four times in five, though small ones can be far off."}, "notes": ["The gradients are for atoms at rest. Vzz is the tensor's principal value of largest size. A coupling is the size of eQVzz/h, for the isotope's tabulated quadrupole moment Q (Stone, IAEA, INDC(NDS)-0833, 2021). A site's number counts its element's sites in the structure's order.", "Spin–orbit coupling is left out, which can move the gradients at and beside Te. In our tests it moved some heavy elements' by next to nothing, and Bi's in Bi₂Se₃ by over half."], "caution": "Some of these results are doubtful; see the notes after them.", "structure": {"cell": {"a": 9.691, "c": 6.429}, "sites": [["La", "6g", 0.371, 0, 0.25], ["Te", "4d", "1/3", "2/3", 0], ["Te", "6g", 0.7264, 0, 0.25]], "relaxed_in": "r²SCAN+rVV10", "starting_structure": "a calculated one from the Alexandria database"}, "values": {"sites": {"La": {"Vzz_1e21_V_per_m2": 2.77, "asymmetry": 0.47, "Vzz_axis": "along c", "isotope": "139La", "quadrupole_coupling_size_MHz": 13.8, "highest_NQR_line_MHz": 2.89}, "Te1": {"Vzz_1e21_V_per_m2": 32.8, "asymmetry": 0.0}, "Te2": {"Vzz_1e21_V_per_m2": -6.63, "asymmetry": 0.6}}}, "ground_state": {"method": "r²SCAN+rVV10", "program": "dft", "energy_above_hull_meV_per_atom": 38, "magnetic_order": "none"}, "notes_on_the_results": {"notes": ["At Te1 and Te2, a coarser mesh of k-points may change the gradient by up to a quarter, or by 0.04 × 10²¹ V/m² where it is small."]}, "run_times": {"this_property": ["r²SCAN+rVV10 single point with electric field gradients, 2 runs (16 atoms): 13 s (490 k-points) and 14 s (200 k-points) on 16 vCPUs (AMD EPYC)."]}}